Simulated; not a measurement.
{"formula": "C8H10K2N2Zn", "space_group": "C2/c", "property": "large polarons", "method": {"name": "r²SCAN+rVV10, by Fröhlich's model and Feynman's solution of it, from the band masses, the Born charges and the vibrations at Γ, with the response to a field in r²SCAN", "program": "dft", "known_error": "In our tests on six simple semiconductors and halides, the electrons' coupling lay within 20% of the value that follows from measurements in five (listed by Devreese, arXiv:cond-mat/0004497) and was half of it in CuCl (whose measured phonon we took from memory), and holes, edges of d or f bands and compounds of Pb, Bi or Po weren't tested."}, "notes": ["Masses are in electron masses, at the polar phonons' energy from each band edge, and α is the Fröhlich coupling. The model leaves out short-range forces, which can trap a carrier whatever its α.", "Here k is in the reciprocal vectors of the cell that is given.", "The remaining notes are on the crystal's structure and ground state.", "The gap in r²SCAN+rVV10 is typically 20 to 30% too narrow, by our tests."], "caution": "The crystal's structure or ground state is in some doubt; see the notes after the results.", "structure": {"cell": {"a": 14.693, "b": 12.473, "c": 7.048, "beta": 111.52}, "sites": [["K", "4c", 0.25, 0.25, 0], ["K", "4e", 0, 0.1121, 0.25], ["Zn", "4e", 0, 0.8196, 0.25], ["C", "8f", 0.0752, 0.2656, 0.6118], ["C", "8f", 0.0994, 0.0889, 0.96], ["C", "8f", 0.1259, 0.3039, 0.5241], ["C", "8f", 0.1607, 0.0329, 0.0853], ["N", "8f", 0.119, 0.4199, 0.0441], ["H", "8f", 0.059, 0.3873, 0.0616], ["H", "8f", 0.1028, 0.4174, 0.8907], ["H", "8f", 0.1189, 0.499, 0.0789], ["H", "8f", 0.1692, 0.3364, 0.4446], ["H", "8f", 0.2126, 0.0172, 0.6964]], "relaxed_in": "r²SCAN+rVV10", "starting_structure": "a measured one from the Crystallography Open Database"}, "values": {"electron_frohlich_coupling": null, "electron_polaron_binding_meV": null, "electron_polaron_mass_m_e": null, "hole_frohlich_coupling": 9.64, "hole_polaron_binding_meV": null, "hole_polaron_mass_m_e": null, "mean_longitudinal_polar_phonon_meV": 28}, "ground_state": {"method": "r²SCAN+rVV10", "program": "dft", "energy_above_hull_meV_per_atom": 384, "magnetic_order": "none"}, "notes_on_the_results": {"notes": ["ε∞ is 2.44 and ε₀ is 4.33, and 1/ε∞ − 1/ε₀, as a mean over directions, is 0.178. The longitudinal polar modes that screen most lie between 7 and 89 meV. One mean stands for them only roughly.", "Electrons, at a point near k = (0.33, 0, 0): the conductivity mass is 3.5, and α uses ⟨√m⟩² = 4.0. Summed over the polar modes, α is 8.39, and with a mean phonon of 29 meV the length √(ħ/2mω) is 5.8 Å. The polaron is bound by 297 meV, and its mass is 330. With the band's anisotropy, the coupling adds to the polaron's mass, to first order, as α = 11.51 would in a round band. By direction and band, the masses run from about 1.7 to 53 or more, so one mass stands for them only roughly. The polaron's binding and mass are unsure, since so strongly coupled a carrier may well trap itself and hop, which a large polaron's model doesn't describe. None of these numbers for the electrons counts as a value, since in r²SCAN+rVV10 another valley at a point near k = (0.43, 0.38, −0.45), or a flat stretch of the band, lies within 0.05 eV of their edge, and the model leaves that out.", "Holes, at Γ: the conductivity mass is 3.8, and α uses ⟨√m⟩² = 5.2. Summed over the polar modes, α is 9.64, and with a mean phonon of 28 meV the length √(ħ/2mω) is 5.1 Å. The polaron is bound by 360 meV, and its mass is 730. With the band's anisotropy, the coupling adds to the polaron's mass, to first order, as α = 14.96 would in a round band. By direction and band, the masses run from about 1.4 to 22 or more, so one mass stands for them only roughly. The polaron's binding and mass count as no value, since so strongly coupled a carrier may well trap itself and hop, which a large polaron's model doesn't describe.", "Each band within 0.12 eV of an edge is calculated out to 0.4 Å⁻¹ from it, and interpolated smoothly between the calculated directions. The conductivity mass is from the carriers' mean squared speed in those bands, by Boltzmann's weights. Their kT is set to two fifths of the phonons' energy, so that a parabolic band's current would be carried at that energy.", "For the coupling and the range of masses, a band is taken as a parabola in each direction, which understates α and the polaron's mass where it flattens further out. Where it doesn't reach the phonons' energy, the parabola is fitted where it comes nearest to that, and is rough. In the coupling, a split-off band counts by its Boltzmann factor at 300 K, or is left out if it's over 0.04 eV away and flat in some direction. A polaron's mass is the conductivity mass times the factor that Feynman's whole solution gives for the ellipsoid that best fits its band.", "The remaining notes are on the crystal's structure and ground state.", "Its volume ends 7% smaller than in the measured structure from which it began."]}, "run_times": {"this_property": ["r²SCAN+rVV10 finite-difference Γ-point phonons with their ground state (46 atoms, 18 k-points): 11 min on 16 vCPUs (Intel Xeon).", "r²SCAN DFPT permittivity and Born charges with their ground state (46 atoms, 18 k-points, further k-points of its own for the field's response): 19 s on 16 vCPUs (AMD EPYC).", "r²SCAN+rVV10 single point with band energies, 6 runs (46 atoms, 18 k-points): from 10 s (bands at 1 k-point) to 30 s (bands at 197 k-points) on 16 vCPUs (Intel Xeon), summing to 1.9 min.", "Together these used 3.6 vCPU-hours."]}}